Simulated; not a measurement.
{"formula": "HoMnO3", "space_group": "P6_3cm", "property": "the elastic constants, and the bulk, shear and Young's moduli", "method": {"name": "small strains, starting from the crystal as relaxed in r²SCAN", "program": "VASP 6.6.1", "run_in": "r²SCAN", "as_run": ["VASP strained the relaxed crystal, in r²SCAN."], "in_general": "The cell is strained slightly along each independent direction, its atoms are relaxed, and the elastic constants are read from the stresses, in the ground state's own method and magnetic order. The moduli are Hill's means for a dense polycrystal at 0 K. They say how a perfect crystal gives at first, and nothing of when it yields or breaks. Our DFT code, VASP or ABINIT gives the forces and stresses, and our own scripts fit the constants to them. Outside our DFT code they also relax the atoms, and they correct VASP's stress for its cutoff.", "caveats": ["Our PAW files hold the 4f electrons of Ho in the core, as those of a trivalent ion, so its 4f moments and levels are left out unless a method treats that shell by name."]}, "notes": ["VASP strained the relaxed crystal, in r²SCAN."], "structure": {"cell": {"a": 6.086, "c": 11.415}, "sites": [["Ho", "2a", 0, 0, 0], ["Ho", "4b", "1/3", "2/3", 0.0462], ["Mn", "6c", 0.3338, 0, 0.2765], ["O", "2a", 0, 0, 0.2999], ["O", "4b", "1/3", "2/3", 0.2568], ["O", "6c", 0.3053, 0, 0.1132], ["O", "6c", 0.3608, 0, 0.4394]], "relaxed_in": "r²SCAN", "starting_structure": "a measured one from the Crystallography Open Database"}, "values": {"bulk_modulus_in_GPa": 174, "shear_modulus_in_GPa": 79, "Young's_modulus_in_GPa": 206}, "notes_on_the_results": {"notes": ["Elastic constants in GPa (atoms relaxed under strains of about 1%, x along a and y in the plane of a and b, averaged over magnetic domains): C₁₁ = 238, C₁₂ = 119, C₁₃ = 134, C₃₃ = 341, C₄₄ = 103.", "A polycrystal, by Hill's mean: bulk modulus 174 GPa, shear modulus 79.2 GPa, Young's modulus 206 GPa, Poisson's ratio 0.30."], "on_the_method": {"caveats": ["Its ground state is ferrimagnetic by opposed spins, unequal in size or number, on sites that are all alike in the starting structure."]}}, "run_times": {"this_calculation": ["The learned potential PET-OMat, finite-difference Hessian to precondition DFT's relaxation, 7 runs (30 atoms): 17 to 23 s each on 4 vCPUs (AMD EPYC), summing to 2.5 min.", "VASP, r²SCAN relaxation in a fixed cell for the elastic constants, 7 runs (30 atoms, 75 k-points, spin-polarised): from 24 min (2 steps) to 58 min (4 steps) on 32 vCPUs, summing to 5.3 h.", "Together these used 168 vCPU-hours."]}}